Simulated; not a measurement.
{"formula": "Ta2ZnAl3", "space_group": "P6_3/mmc", "property": "orbital make-up of the electronic states", "method": {"name": "r²SCAN, with Löwdin's projections of the states", "program": "our DFT code", "known_error": "In our tests on 61 crystals, our DFT code and VASP agreed within 0.05 eV on a centre and 1 point on a share nine times in ten, but another choice of orbitals often changes a share by 10 to 60% of itself, and typically moves a centre by 0.1 eV, or by 0.3 for an early metal's d and 0.7 for a metal's p."}, "notes": ["Our DFT code projects the states on free atoms' orbitals, made orthogonal by Löwdin's method, and our own script averages over energy, so counts and shares are approximate.", "A shell's centre is the mean energy of the middle 80% of its filled states, over all its element's atoms, and its marks are the means around their 10% and 90% points. Its count includes its share of the bonds, so a formally empty shell has one too.", "In our tests against measurement (in arXiv:1505.05245 and arXiv:2007.11150), r²SCAN put the d states of Zn and Cd 1.6 to 3.2 eV too high.", "Energies are from the Fermi level, and states are counted down to −17 eV. A shell may have gaps between its marks, so its centre is a mean and needn't be a level. Weight in a distant band can pull a mark far out, and the centre too.", "Densities of states are of both spins, and are converged to about 5%, except beside narrow peaks and in dips. Those at the Fermi level are averaged over about 0.1 eV, so beside a steep edge they take in its tail.", "The rest of the states lies in shells that aren't named, such as most elements' outer s, or in no orbital, as between the atoms. Most metals' empty p shells aren't projected on, so their neighbours' counts and shares take in part of that weight.", "These states are calculated without spin–orbit coupling, which would split Ta 5d."], "structure": {"cell": {"a": 5.108, "c": 8.069}, "sites": [["Ta", "4f", "1/3", "2/3", 0.0658], ["Zn", "2a", 0, 0, 0], ["Al", "6h", 0.8286, 0.6572, 0.25]], "relaxed_in": "r²SCAN", "starting_structure": "a calculated one from the Alexandria database"}, "values": {"filled_shells": {"Ta 5d": {"electrons_per_atom": 4.3, "centre_eV": -2.41, "lower_mark_eV": -5.7, "upper_mark_eV": -0.8}, "Zn 3d": {"electrons_per_atom": 9.9, "centre_eV": -8.55, "lower_mark_eV": -8.9, "upper_mark_eV": -8.2}, "Al 3p": {"electrons_per_atom": 2.5, "centre_eV": -4.62, "lower_mark_eV": -8.9, "upper_mark_eV": -1.8}}, "states_at_the_fermi_level_per_eV_per_atom": 0.3, "mean_states_per_eV_per_atom_in_ranges_from_the_fermi_level": {"−1.5 to 0 eV": 0.35, "−0.3 to 0 eV": 0.33, "0 to 0.3 eV": 0.38, "0 to 1.5 eV": 0.48}, "shares_at_the_fermi_level_percent": {"Ta 5d": 69, "Al 3p": 18, "Zn 3d": 1, "the rest": 13}, "states_at_the_fermi_level_per_eV_per_atom_of_its_element": {"Ta 5d": 0.62, "Zn 3d": 0.01, "Al 3p": 0.11}}, "ground_state": {"method": "r²SCAN", "program": "our DFT code", "energy_above_hull_meV_per_atom": 35, "magnetic_order": "none"}, "notes_on_the_results": {"notes": ["Within 1.5 eV of the Fermi level the density of states, per eV and atom and averaged over about 0.1 eV, is highest (0.88) at the lower end of that range. Within 1.5 eV of the Fermi level it is lowest (0.10) at −0.65 eV."]}, "run_times": {"this_property": ["Our DFT code, r²SCAN single point with density of states (12 atoms, 320 k-points, 1,800-point k-mesh for the density of states): 12 s on 16 vCPUs (AMD EPYC)."]}}